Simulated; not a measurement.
{"formula": "Tb5V2O12", "space_group": "P-1", "property": "refractive index and optical absorption", "method": {"name": "r²SCAN+U by independent particles, moved to HSE06's gap, without excitons, local fields, phonons or spin–orbit coupling", "program": "our DFT code", "known_error": "We have no test on magnets or with 4f electrons held in the core, and in our tests on 54 other crystals with direct gaps over 1.2 eV, it missed the refractive index measured below the gap by 3% on average."}, "notes": ["In a magnet one shift for all transitions is crude, and those within an ion's own shell, which colour many such crystals, are missing. The 4f electrons of Tb are held in the core, so every transition from or to them is missing, and the real crystal can absorb light below these onsets.", "HSE06 can hold up moments and open a false gap in a compound that is really a metal, as many with one d electron or a mixed valence are.", "The onsets share the error of HSE06's gap. In our tests on seven magnetic oxides of Ti or V, HSE06's gap was 0.9 to 2.2 eV wider than the measured one.", "The remaining notes are on the crystal's structure and ground state.", "Tb is calculated as trivalent, with its 4f electrons held in the core, so their moment and levels are left out. Its PAW file is pslibrary's, regenerated with an added f projector that was set by agreement with VASP.", "Tb's filled 4f level can really lie above the anions' bands, and narrow the gap greatly.", "r²SCAN+U can choose the wrong magnetic order, or give one to a crystal that really has none.", "A U can give moments to a compound with one d electron that really has none, as it does the metal SrVO₃, and VO₂, whose ions really pair."], "caution": "Some of these results are doubtful; see the notes after them.", "values": {"refractive_index_at_long_wavelengths": 2.27, "electronic_permittivity": 5.15, "refractive_index_at_589_nm": 1.95, "refractive_index_at_589_nm_by_polarisation": {"at 20° from a": 1.03, "at 20° from c": 2.16, "perpendicular to the ac plane": 2.38}, "birefringence_at_long_wavelengths": 0.408, "birefringence_at_589_nm": 1.346, "abbe_number": null, "onset_of_direct_absorption_at_1_per_μm_eV": 1.74, "onset_above_band_gap_eV": 0.0, "onset_of_direct_absorption_at_10_per_μm_eV": 1.74, "direct_absorption_at_589_nm_per_μm": 0.26, "efficiency_of_an_ideal_solar_cell_0.5_μm_thick_by_direct_absorption_percent": 11.5}, "structure": {"cell": {"a": 5.781, "b": 6.727, "c": 7.304, "alpha": 105.62, "beta": 90.28, "gamma": 115.29}, "sites": [["Tb", "1a", 0, 0, 0], ["Tb", "2i", 0.3069, 0.6183, 0.6685], ["Tb", "2i", 0.3084, 0.6131, 0.1419], ["V", "2i", 0.2327, 0.0003, 0.4771], ["O", "2i", 0.0036, 0.0022, 0.684], ["O", "2i", 0.0948, 0.6904, 0.9212], ["O", "2i", 0.102, 0.6868, 0.4254], ["O", "2i", 0.4049, 0.3073, 0.0764], ["O", "2i", 0.4149, 0.3147, 0.5799], ["O", "2i", 0.4846, 0.0004, 0.319]], "relaxed_in": "r²SCAN+U (U = 1 eV on V)", "starting_structure": "a calculated one from the Alexandria database"}, "ground_state": {"method": "r²SCAN+U", "program": "our DFT code", "energy_above_hull_meV_per_atom": 9, "magnetic_order_without_4f_moments": "antiferromagnetic"}, "notes_on_the_results": {"notes": ["Every transition is moved up by 0.71 eV, which makes the least direct gap 1.74 eV, as in HSE06. That is also its band gap, to within 0.02 eV.", "The transition across r²SCAN+U's least direct gap is weak: its Kane energy 2|p|²/m is 0.20 eV, as a mean over polarisations. No transition at that point up to 3.0 eV higher has a mean Kane energy of 1 eV. But absorption is strong just above that gap, so the transition across the least direct gap doesn't describe the edge.", "Some polarisation reaches 1 per μm at 1.74 eV, and each has done so by 3.27 eV. But they don't all reach it at once until 3.42 eV.", "Up to 9 eV, the mean ε₂, smoothed by 0.1 eV, has peaks of 5.5 at 1.8 eV, 0.67 at 2.5 eV, 3.8 at 4.4 eV and 4.8 at 7.7 eV.", "Light of 589 nm lies above the direct gap, so the index there is the real part of a complex one, which we haven't tested and which can change fast with the wavelength. The mean index rises by 1.9368 from 656 to 486 nm, for an Abbe number of 0.5, which doesn't count, since the crystal absorbs at or near those wavelengths.", "Sunlight (AM1.5G) offers 21.5 mA/cm² above the band gap of 1.73 eV, of which a film 500 nm thick on a mirror, with no reflection at its front, absorbs 8.9. With only the radiative loss of a perfect absorber with that gap, a film's efficiency would be 11.5%.", "The remaining notes are on the crystal's structure and ground state.", "The crystal's relaxation began in space group C2/m with 19 atoms in the primitive cell, and didn't keep that symmetry.", "The pattern of the opposed spins is in doubt, since the order that was lowest in rougher runs seems to lack a change of structure by which the ground state gained."]}, "run_times": {"this_property": ["Our DFT code, HSE06 single point with band energies (38 atoms, 18 k-points, bands at 8 k-points, spin-polarised): 44 min on 16 vCPUs (Intel Xeon).", "Our DFT code, r²SCAN+U single point with independent-particle optics (38 atoms, 200 k-points, 331 bands, k·p interpolation between the k-points, spin-polarised): 5.1 min on 16 vCPUs (AMD EPYC).", "Our DFT code, r²SCAN+U single point with independent-particle optics (38 atoms, 200 k-points, 1 k-point for the optics, 118 empty bands, spin-polarised): 9.8 min on 16 vCPUs (Intel Xeon).", "Together these used 16 vCPU-hours."]}}